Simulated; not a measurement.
{"formula": "Y2Ni4SnGe3", "space_group": "P-4m2", "property": "relaxed structure and formation energy", "method": {"name": "r²SCAN", "program": "dft", "known_error": "On alloys and other crystals with few anions or none in our tests, it missed measured formation enthalpies by 0.05 eV per atom and volumes by 1.5% on average. Its competing phases and elements may have used any of our builds. Put on one zero, their energies agreed within 0.13 meV per atom in nine of ten, but about one magnetic run in fifty ended in another state."}, "notes": ["A learned potential took the relaxation's first steps, and DFT finished it. No distortion of lower symmetry was looked for, except any that an order of spins or orbitals brings, so the crystal may be unstable against one.", "The values with spin–orbit coupling rest on a further run, with no atom moved. All the others leave it out.", "The hull is built from a list of measured and predicted phases of these elements, in the same method. Most of those were relaxed by a learned potential and then loosely by DFT, which in a few left the potential's cell as it was.", "In our tests the cohesive energies of 22 transition metals missed by 0.4 eV per atom on average, and a compound carries its elements' errors in proportion.", "The states at the Fermi level are averaged over about 0.1 eV.", "A label such as Ni1 counts that element's sites, in the structure's order.", "Our list of phases has no other structure of this formula, so none was compared.", "r²SCAN puts grey tin, the reference for Sn, about 0.1 eV per atom too far below white tin, the metal (against the real difference in Mehl et al., arXiv:2010.07168). So a metal's formation energy can be about 0.1 eV too high for each Sn atom, as our fit to measured intermetallics also finds, with a wide scatter. That changes its energy above the hull only where elemental Sn is a competing phase."], "values": {"formation_energy_eV_per_atom": -0.643, "energy_above_hull_meV_per_atom": 24, "cohesive_energy_eV_per_atom": 4.82, "band_gap_eV": 0.0, "states_at_fermi_level_per_eV_per_atom": 0.55, "unenhanced_sommerfeld_coefficient_mJ_per_K2_per_mol_of_atoms": 1.31, "density_g_per_cm3": 7.52, "volume_Å3_per_atom": 16.54, "magnetic_order": "none", "formation_energy_with_spin_orbit_eV_per_atom": -0.643, "band_gap_with_spin_orbit_eV": 0.0, "states_at_fermi_level_with_spin_orbit_per_eV_per_atom": 0.55, "dimensions_of_bonding": 3, "is_polar": false, "nearest_neighbours_Å": {"Ni–Ge": 2.32, "Ni–Sn": 2.48, "Y–Ge": 3.1}, "neighbours": {"Y": "6 Ge (4 at 3.10 and 2 at 3.32 Å), 8 Ni (4 at 3.10 and 4 at 3.14 Å) and 2 Sn at 3.32 Å [1 more Ge at 3.55 Å]", "Ni1 and Ni2": "4 Ge at 2.38 Å, 4 Ni at 2.89 Å and 4 Y at 3.10 Å", "Ni3": "3 Ge (1 at 2.32 and 2 at 2.48 Å), 2 Sn at 2.48 Å and 4 Y at 3.14 Å", "Sn": "4 Ni at 2.48 Å, 4 Ge at 2.89 Å and 4 Y at 3.32 Å [distorted cuboctahedron]", "Ge1": "4 Ni at 2.48 Å, 4 Sn at 2.89 Å and 4 Y at 3.32 Å [distorted cuboctahedron]", "Ge2": "5 Ni (1 at 2.32 and 4 at 2.38 Å) and 4 Y at 3.10 Å [1 more Y at 3.55 Å]"}, "shortest_distances_of_other_pairs_Å": {"Ge–Ge": 3.79}, "lowest_mixture_of_other_formulas": [{"formula": "YNi2Ge2", "space_group": "I4/mmm", "share_of_atoms": 0.75, "formation_energy_eV_per_atom": -0.717, "structure_is_from": "the Materials Project"}, {"formula": "YNiSn", "space_group": "Pnma", "share_of_atoms": 0.125, "formation_energy_eV_per_atom": -0.708, "structure_is_from": "the Materials Project"}, {"formula": "Ni6Sn5", "space_group": "C2/c", "share_of_atoms": 0.092, "formation_energy_eV_per_atom": -0.226, "structure_is_from": "our own calculations"}, {"formula": "YNiSn2", "space_group": "Pnma", "share_of_atoms": 0.033, "formation_energy_eV_per_atom": -0.6, "structure_is_from": "the Materials Project"}], "energy_above_that_mixture_meV_per_atom": 24}, "structure": {"cell": {"a": 4.09, "c": 9.888}, "sites": [["Y", "2g", 0, 0.5, 0.2357], ["Ni", "1a", 0, 0, 0], ["Ni", "1b", 0.5, 0.5, 0], ["Ni", "2g", 0, 0.5, 0.6416], ["Sn", "1c", 0.5, 0.5, 0.5], ["Ge", "1d", 0, 0, 0.5], ["Ge", "2g", 0, 0.5, 0.8762]], "relaxed_in": "r²SCAN", "before_relaxation": {"source": "a calculated one from the Alexandria database", "space_group": "P-4m2", "cell": {"a": 4.139, "c": 9.916}, "sites": [["Y", "2g", 0, 0.5, 0.2345], ["Ni", "1a", 0, 0, 0], ["Ni", "1b", 0.5, 0.5, 0], ["Ni", "2g", 0, 0.5, 0.6421], ["Sn", "1c", 0.5, 0.5, 0.5], ["Ge", "1d", 0, 0, 0.5], ["Ge", "2g", 0, 0.5, 0.877]]}}, "notes_on_the_results": {"notes": ["The formation energy is relative to hcp Y (ferromagnetic in r²SCAN, unlike the real metal; the moments lower that metal by about 40 meV per Y atom), ferromagnetic fcc Ni, grey Sn and diamond Ge.", "No lower state came from starting with parallel or opposed spins."]}, "run_times": {"relaxation_and_ground_state": ["The learned potential PET-OMat, first guess at the structure, which DFT may not use (10 atoms): 7 s on 4 vCPUs (AMD EPYC).", "r²SCAN single point, 10 runs: from 8 s (10 atoms, 216 k-points, light settings) to 47 s (20 atoms, 98 k-points, spin-polarised, light settings) on 4 vCPUs (AMD EPYC), summing to 3.4 min.", "r²SCAN single point, 2 runs (20 atoms, spin-polarised, light settings): 33 s (108 k-points) and 40 s (128 k-points) on 16 vCPUs (AMD EPYC).", "r²SCAN relaxation, 2 runs (10 atoms): 12 s (256 k-points, 5 steps) and 16 s (576 k-points, 4 steps) on 16 vCPUs (AMD EPYC).", "r²SCAN single point with band energies (10 atoms, 256 k-points, bands at 148 k-points): 12 s on 16 vCPUs (AMD EPYC).", "r²SCAN single point with density of states (10 atoms, 147 k-points, 1,176-point k-mesh for the density of states): 32 s on 4 vCPUs (AMD EPYC).", "r²SCAN+SOC single point with density of states (10 atoms, 147 k-points, 1,176-point k-mesh for the density of states): 37 s on 16 vCPUs (AMD EPYC).", "Together these used 56 vCPU-minutes."]}}